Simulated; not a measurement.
{"series": "The B step (close-packed, with a triangular microfacet) on Ir(111)", "what_changes": "the terraces' width", "about": "These values are gathered from the members' own records, and the series may have further members that aren't given here. A pair of members is compared in the methods that have both. The methods disagree on it if two put it in opposite orders, each by more than any stated margin, and it's otherwise too close to tell if one is within that margin. Signs are counted likewise. A percentage is null where the mean size is within the margin. Agreement between methods doesn't show that they're right.", "quantities": [{"quantity": "the step's energy, in meV/Å", "methods_and_checks": ["Single points in VASP on PBEsol's structures, each stretched to the method's own bulk lattice, at 0 K and with no reconstruction. The slabs are about 18 Å thick, with 0.3 eV of smearing. The method missed our check against 13 measured step energies: r²SCAN+rVV10 was within 20% on Cu, Ag, Pt and Pb, but far off on TiN(111) and Nb(110). Its dipoles were 28% and 76% under two measured ones."], "members": [{"member": "5.5 Å, on (331)", "r²SCAN+rVV10": 249.5, "PBEsol": 252.9, "RPBE": 199.7, "LDA": 262.4}, {"member": "7.8 Å, on (221)", "r²SCAN+rVV10": 240.7, "PBEsol": 244.3, "RPBE": 191.9, "LDA": 254.0}, {"member": "10.2 Å, on (553)", "r²SCAN+rVV10": 238.3, "PBEsol": 241.8, "RPBE": 189.8, "LDA": 252.0}, {"member": "14.9 Å, on (775)", "r²SCAN+rVV10": 237.4, "PBEsol": 238.8, "RPBE": 188.1, "LDA": 249.3}], "agreement": {"margin": 3.0, "all methods": {"on_each_member's_sign": {"agree": 4, "disagree": 0}, "on_each_pair's_order": {"agree": 4, "disagree": 0, "too_close_to_tell": 2}}, "PBEsol against r²SCAN+rVV10": {"on_each_member's_sign": {"agree": 4, "disagree": 0}, "on_each_pair's_order": {"agree": 4, "disagree": 0, "too_close_to_tell": 2}, "mean_difference": 2.98, "mean_absolute_difference_as_percent_of_the_mean_size": 1.2, "mean_absolute_difference_in_changes_between_members_as_percent_of_their_mean_size": 17.3}, "RPBE against r²SCAN+rVV10": {"on_each_member's_sign": {"agree": 4, "disagree": 0}, "on_each_pair's_order": {"agree": 4, "disagree": 0, "too_close_to_tell": 2}, "mean_difference": -49.1, "mean_absolute_difference_as_percent_of_the_mean_size": 20.3, "mean_absolute_difference_in_changes_between_members_as_percent_of_their_mean_size": 11.4}, "LDA against r²SCAN+rVV10": {"on_each_member's_sign": {"agree": 4, "disagree": 0}, "on_each_pair's_order": {"agree": 4, "disagree": 0, "too_close_to_tell": 2}, "mean_difference": 12.9, "mean_absolute_difference_as_percent_of_the_mean_size": 5.4, "mean_absolute_difference_in_changes_between_members_as_percent_of_their_mean_size": 15.0}}}, {"quantity": "the step's dipole, in debye for each period", "methods_and_checks": ["Single points in VASP on PBEsol's structures, each stretched to the method's own bulk lattice, at 0 K and with no reconstruction. The slabs are about 18 Å thick, with 0.3 eV of smearing. The method missed our check against 13 measured step energies: r²SCAN+rVV10 was within 20% on Cu, Ag, Pt and Pb, but far off on TiN(111) and Nb(110). Its dipoles were 28% and 76% under two measured ones."], "members": [{"member": "5.5 Å, on (331)", "r²SCAN+rVV10": 0.191, "PBEsol": 0.183, "RPBE": 0.179, "LDA": 0.176}, {"member": "7.8 Å, on (221)", "r²SCAN+rVV10": 0.211, "PBEsol": 0.2, "RPBE": 0.193, "LDA": 0.193}, {"member": "10.2 Å, on (553)", "r²SCAN+rVV10": 0.233, "PBEsol": 0.218, "RPBE": 0.211, "LDA": 0.211}, {"member": "14.9 Å, on (775)", "r²SCAN+rVV10": 0.223, "PBEsol": 0.209, "RPBE": 0.202, "LDA": 0.203}], "agreement": {"margin": 0.02, "all methods": {"on_each_member's_sign": {"agree": 4, "disagree": 0}, "on_each_pair's_order": {"agree": 2, "disagree": 0, "too_close_to_tell": 4}}, "PBEsol against r²SCAN+rVV10": {"on_each_member's_sign": {"agree": 4, "disagree": 0}, "on_each_pair's_order": {"agree": 2, "disagree": 0, "too_close_to_tell": 4}, "mean_difference": -0.012, "mean_absolute_difference_as_percent_of_the_mean_size": 5.6, "mean_absolute_difference_in_changes_between_members_as_percent_of_their_mean_size": 17.4}, "RPBE against r²SCAN+rVV10": {"on_each_member's_sign": {"agree": 4, "disagree": 0}, "on_each_pair's_order": {"agree": 2, "disagree": 0, "too_close_to_tell": 4}, "mean_difference": -0.0183, "mean_absolute_difference_as_percent_of_the_mean_size": 8.5, "mean_absolute_difference_in_changes_between_members_as_percent_of_their_mean_size": 23.9}, "LDA against r²SCAN+rVV10": {"on_each_member's_sign": {"agree": 4, "disagree": 0}, "on_each_pair's_order": {"agree": 2, "disagree": 0, "too_close_to_tell": 4}, "mean_difference": -0.0188, "mean_absolute_difference_as_percent_of_the_mean_size": 8.7, "mean_absolute_difference_in_changes_between_members_as_percent_of_their_mean_size": 16.7}}}]}